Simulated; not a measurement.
{"formula": "Ir2FeAl", "space_group": "Fm-3m", "property": "relaxed structure and formation energy", "method": {"name": "r²SCAN", "program": "our DFT code", "known_error": "On magnetic metals in our tests, it missed measured formation enthalpies by 0.08 eV per atom and volumes by 2% on average. Its competing phases and elements may have used any of our builds. Put on one zero, their energies agreed within 0.13 meV per atom in nine of ten, but about one magnetic run in fifty ended in another state."}, "notes": ["A learned potential took the relaxation's first steps, and DFT finished it. No distortion of lower symmetry was looked for, except any that an order of spins or orbitals brings, so the crystal may be unstable against one.", "The values with spin–orbit coupling rest on a further run, with no atom moved and the spins started along c. All the others leave it out. In our tests on six compounds, our DFT code and VASP differed by 0.01 eV per atom on average in the coupling's effect on the formation energy.", "The hull is built from a list of measured and predicted phases of these elements, in the same method. Most of those were relaxed by a learned potential and then loosely by DFT, which in a few left the potential's cell as it was.", "In our tests the cohesive energies of 22 transition metals missed by 0.4 eV per atom on average, and a compound carries its elements' errors in proportion.", "The states at the Fermi level are averaged over about 0.1 eV.", "The formation energy is relative to fcc Ir, ferromagnetic bcc Fe and fcc Al.", "The relaxed crystal is itself among the listed phases, one from the Materials Project.", "r²SCAN puts the magnetic metals Cr, Fe and Co too low in energy beside many of their compounds, so one that has been made can seem unstable, most of all where that element is among its competing phases. In our tests, the formation energies of CoSb, Co₂P, Zr₂Co, HfCo₂, FeGe, FeSi and Cr₃Si lay about 0.1 to 0.2 eV per atom above measured ones, but those of Pt's alloys with Cr or Fe (CrPt₃, FePt, FePt₃ and Fe₃Pt) lay about as far below.", "r²SCAN can give a metal moments that are too large, or that the real one lacks, and can choose the wrong order."], "values": {"formation_energy_eV_per_atom": -0.612, "energy_above_hull_meV_per_atom": 20, "cohesive_energy_eV_per_atom": 6.24, "band_gap_eV": 0.0, "states_at_fermi_level_per_eV_per_atom": 0.5, "unenhanced_sommerfeld_coefficient_mJ_per_K2_per_mol_of_atoms": 1.18, "density_g_per_cm3": 14.34, "volume_Å3_per_atom": 13.53, "magnetic_order": "ferromagnetic", "kind_of_order_is_decided_in_this_method": true, "net_moment_μB_per_formula_unit": 4.57, "formation_energy_with_spin_orbit_eV_per_atom": -0.592, "band_gap_with_spin_orbit_eV": 0.0, "states_at_fermi_level_with_spin_orbit_per_eV_per_atom": 0.52, "dimensions_of_bonding": 3, "is_polar": false, "nearest_neighbours_Å": {"Ir–Al": 2.6, "Ir–Fe": 2.6}, "neighbours": {"Ir": "4 Al at 2.60 Å, 4 Fe at 2.60 Å and 6 Ir at 3.00 Å", "Fe": "8 Ir at 2.60 Å and 6 Al at 3.00 Å", "Al": "8 Ir at 2.60 Å and 6 Fe at 3.00 Å"}, "lowest_mixture_of_other_formulas": [{"formula": "FeIr4Al3", "space_group": "Im-3m", "share_of_atoms": 0.667, "formation_energy_eV_per_atom": -0.835, "structure_is_from": "our own calculations"}, {"formula": "FeIr", "space_group": "Pm-3m", "share_of_atoms": 0.333, "formation_energy_eV_per_atom": -0.2, "structure_is_by_analogy": true}], "energy_above_that_mixture_meV_per_atom": 11}, "structure": {"cell": {"a": 6.004}, "sites": [["Ir", "8c", 0.25, 0.25, 0.25], ["Fe", "4a", 0, 0, 0], ["Al", "4b", 0.5, 0.5, 0.5]], "relaxed_in": "r²SCAN", "before_relaxation": {"source": "a calculated one from the Materials Project", "space_group": "Fm-3m", "cell": {"a": 6.008}, "sites": [["Ir", "8c", 0.25, 0.25, 0.25], ["Fe", "4a", 0, 0, 0], ["Al", "4b", 0.5, 0.5, 0.5]]}}, "notes_on_the_results": {"notes": ["The crystal lies 20 meV per atom above another structure of this formula, one from our own calculations in space group P4/mmm. That structure has a formation energy of −0.632 eV per atom and 13.4 Å³ per atom, and is listed with 4 atoms in its primitive cell. On its own mesh of k-points, that structure's gap is zero in r²SCAN."]}, "run_times": {"relaxation_and_ground_state": ["The learned potential PET-OMat, first guess at the structure, which DFT may not use (4 atoms): 7 s on 4 vCPUs (AMD EPYC).", "Our DFT code, r²SCAN single point, 8 runs: from 4 s (4 atoms, 9×9×9 k-mesh, light settings) to 21 s (8 atoms, 768 k-points, spin-polarised) on 4 vCPUs (AMD EPYC), summing to 70 s.", "Our DFT code, r²SCAN single point, 3 runs (16 atoms, spin-polarised): from 8 s (256 k-points, light settings) to 12 s (432 k-points) on 16 vCPUs (AMD EPYC), summing to 30 s.", "Our DFT code, r²SCAN relaxation (4 atoms, 9×9×9 k-mesh, spin-polarised, 4 steps): 9 s on 4 vCPUs (AMD EPYC).", "Our DFT code, r²SCAN relaxation, 3 runs (spin-polarised): from 9 s (4 atoms, 16×16×16 k-mesh, 4 steps) to 14 s (16 atoms, 196 k-points, 5 steps) on 16 vCPUs (AMD EPYC), summing to 32 s.", "Our DFT code, r²SCAN single point with band energies, 2 runs (4 atoms, 16×16×16 k-mesh, spin-polarised): 12 s (bands at 5 k-points) and 15 s (bands at 145 k-points) on 4 vCPUs (AMD EPYC).", "Our DFT code, r²SCAN single point with density of states (4 atoms, 14×14×14 k-mesh, spin-polarised): 14 s on 4 vCPUs (AMD EPYC).", "Our DFT code, r²SCAN+SOC single point with density of states (4 atoms, 14×14×14 k-mesh): 15 s on 16 vCPUs (AMD EPYC).", "Together these used 29 vCPU-minutes."]}}